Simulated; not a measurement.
{"formula": "BaTiO3", "space_group": "C2/c", "property": "orbital make-up of the electronic states", "method": {"name": "r²SCAN, with Löwdin's projections of the states", "program": "our DFT code", "known_error": "In our tests on 61 crystals, our DFT code and VASP agreed within 0.05 eV on a centre and 1 point on a share nine times in ten, but another choice of orbitals often changes a share by 10 to 60% of itself, and typically moves a centre by 0.1 eV, or by 0.3 for an early metal's d and 0.7 for a metal's p."}, "notes": ["Our DFT code projects the states on free atoms' orbitals, made orthogonal by Löwdin's method, and our own script averages over energy, so counts and shares are approximate.", "A shell's centre is the mean energy of the middle 80% of its filled states, over all its element's atoms, and its marks are the means around their 10% and 90% points. Its count includes its share of the bonds, so a formally empty shell has one too.", "What a shell has below the lowest energy that is counted, as in the 2s bands of N, O and F, is left out, so its count can be short.", "Energies are from the valence-band top, and states are counted down to −12 eV, or −17 for Ba 5p. A shell may have gaps between its marks, so its centre is a mean and needn't be a level. Weight in a distant band can pull a mark far out, and the centre too.", "The shares of the highest filled and the lowest empty state are means over any states that are degenerate with them. Those within 0.3 eV can differ, since a flatter band nearby can outweigh that state.", "The rest of the states lies in shells that aren't named, such as most elements' outer s, or in no orbital, as between the atoms. Most metals' empty p shells aren't projected on, so their neighbours' counts and shares take in part of that weight.", "The empty d shell of Ba is projected on for the shares, and not for the counts.", "The d shell of Ba is wide enough to take in part of the neighbours' states, so its weight in the filled states can be too high.", "These states are calculated without spin–orbit coupling, which would split Ba 5p.", "The remaining notes are on the crystal's structure and ground state.", "The crystal lies 136 meV per atom above another structure of this formula, a measured one (COD 9016624) in space group R3m.", "In a wide-gap oxide of Ti, V, Nb, Ta, Mo or W, the gap in r²SCAN is typically 0 to 15% below the measured edge of absorption, by our tests."], "structure": {"cell": {"a": 10.961, "b": 11.136, "c": 5.172, "beta": 91}, "sites": [["Ba", "8f", 0.2194, 0.115, 0.3095], ["Ti", "4e", 0, 0.4298, 0.25], ["Ti", "4e", 0, 0.7903, 0.25], ["O", "8f", 0.0644, 0.2905, 0.4689], ["O", "8f", 0.1084, 0.4695, 0.9721], ["O", "8f", 0.1294, 0.117, 0.8328]], "relaxed_in": "r²SCAN", "starting_structure": "a calculated one from the Alexandria database"}, "values": {"filled_shells": {"Ba 5p": {"electrons_per_atom": 5.9, "centre_eV": -10.52, "lower_mark_eV": -11.0, "upper_mark_eV": -9.4}, "Ti 3d": {"electrons_per_atom": 2.0, "centre_eV": -2.59, "lower_mark_eV": -3.5, "upper_mark_eV": -1.3}, "O 2p": {"electrons_per_atom": 5.1, "centre_eV": -1.82, "lower_mark_eV": -3.3, "upper_mark_eV": -0.5}}, "shares_within_0.3_eV_of_the_valence_band_top_percent": {"O 2p": 93, "Ti 3d": 2, "Ba 5d": 2, "the rest": 3}, "shares_within_0.3_eV_of_the_conduction_band_bottom_percent": {"Ti 3d": 83, "O 2p": 10, "Ba 5d": 4, "the rest": 3}, "shares_of_the_highest_filled_state_percent": {"O 2p": 93, "Ti 3d": 3, "Ba 5d": 1, "the rest": 3}, "shares_of_the_lowest_empty_state_percent": {"Ti 3d": 83, "O 2p": 12, "Ba 5d": 3, "the rest": 3}}, "ground_state": {"method": "r²SCAN", "program": "our DFT code", "energy_above_hull_meV_per_atom": 136, "magnetic_order": "none"}, "notes_on_the_results": {"notes": ["The highest energy at which Ba 5p holds most of the states is −10.05 eV, and the next band begins 6.20 eV above that."]}, "run_times": {"this_property": ["Our DFT code, r²SCAN single point with density of states, 2 runs (20 atoms, 80 k-points, 539-point k-mesh for the density of states): 34 to 70 s each on 16 vCPUs.", "Of these, the runs added for the analysis of the shells (methods run: r²SCAN) used 9.1 vCPU-minutes.", "Of these, the runs added for the analysis of the band edges (methods run: r²SCAN) used 19 vCPU-minutes.", "A calculation may also rest on runs that weren't added for it."]}}